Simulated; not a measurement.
{"formula": "Cd2ZnTe3", "space_group": "Cc", "property": "Seebeck coefficient against doping and temperature", "of": {"carriers": "holes"}, "method": {"name": "Boltzmann equation at a constant relaxation time, on HSE06's bands with spin–orbit coupling, as our own script fitted them to its levels and r²SCAN's", "program": "The DFT code and BoltzTraP2 26.3.1", "known_error": "In our only tests with gaps over 1 eV in r²SCAN, on three oxides and TiCoSb, whose gaps reach 2.2 eV, it fell short of all 14 measured coefficients, typically by a third."}, "notes": ["BoltzTraP2 interpolated the bands from 252 k-points that symmetry leaves distinct, and misses further points near the edges by about 1 meV.", "Each mass is that of one parabolic band with as many holes and the same conductivity or Seebeck coefficient.", "The values without an axis are for grains of all orientations side by side. In so low a symmetry the axes are the conductivity's principal ones, which are found anew at each doping and temperature.", "While one sign of carrier conducts, the coefficient depends on how the relaxation time changes with energy, and not on its length. The second set of values has scattering in proportion to the density of states, which in doped crystals missed measurements by more, nearly always falling short, and sometimes had the wrong sign.", "The highest power factor is sought among the dopings of 10¹⁷ to 10²¹ per cm³ that give the coefficient the carriers' own sign, and leave the Fermi level within 0.5 eV of the gap.", "Doping only moves the Fermi level in the static crystal's bands, which is crude at 10²¹ per cm³. Phonon drag and polarons are left out, and whether the crystal can be so doped or so heated isn't calculated.", "The remaining notes are on the crystal's structure and ground state.", "The gap in r²SCAN+rVV10 is typically 20 to 30% too narrow, by our tests.", "With spin–orbit coupling a gap in r²SCAN+rVV10 is usually too narrow, so it needn't be nearer the real one than the gap without."], "caution": "Some of these results are doubtful; see the notes after them.", "structure": {"cell": {"a": 7.791, "b": 13.542, "c": 7.771, "beta": 109.16}, "sites": [["Cd", "4a", 0, 0.0845, 0], ["Cd", "4a", 0.0022, 0.2542, 0.4994], ["Zn", "4a", 0.0006, 0.4203, 0.9987], ["Te", "4a", 0.1166, 0.4253, 0.3602], ["Te", "4a", 0.1208, 0.2601, 0.8823], ["Te", "4a", 0.1423, 0.0843, 0.3832]], "relaxed_in": "r²SCAN+rVV10", "starting_structure": "a calculated one from the Alexandria database"}, "values": {"net_doping_per_cm3": [1e+18, 1e+19, 1e+20, 1e+21], "seebeck_coefficient_microvolt_per_K": {"300 K": [460, 267, 103, 29], "600 K": [556, 360, 176, 56], "900 K": [614, 416, 227, 80]}, "seebeck_coefficient_with_scattering_by_density_of_states_microvolt_per_K": {"300 K": [397, 211, 66, 8], "600 K": [496, 301, 124, 18], "900 K": [551, 354, 167, 30]}, "seebeck_coefficient_by_axis_microvolt_per_K": {"best conducting": {"300 K": [457, 264, 103, 29], "600 K": [555, 358, 176, 59], "900 K": [614, 417, 228, 85]}, "second": {"300 K": [462, 268, 103, 28], "600 K": [556, 359, 176, 54], "900 K": [613, 415, 225, 78]}, "third": {"300 K": [462, 268, 104, 29], "600 K": [557, 361, 177, 54], "900 K": [615, 417, 227, 76]}}, "conductivity_over_relaxation_time_1e18_per_ohm_m_s": {"300 K": [0.055, 0.55, 5.2, 42], "600 K": [0.052, 0.52, 5.0, 41], "900 K": [0.049, 0.49, 4.7, 39]}, "conductivity_over_relaxation_time_by_axis_1e18_per_ohm_m_s": {"best conducting": {"300 K": [0.056, 0.56, 5.2, 43], "600 K": [0.052, 0.52, 5.0, 42], "900 K": [0.049, 0.49, 4.8, 40]}, "second": {"300 K": [0.055, 0.55, 5.2, 42], "600 K": [0.052, 0.52, 5.0, 41], "900 K": [0.049, 0.49, 4.7, 39]}, "third": {"300 K": [0.054, 0.53, 5.2, 42], "600 K": [0.051, 0.51, 5.0, 41], "900 K": [0.048, 0.48, 4.7, 38]}}, "undoped_seebeck_coefficient_microvolt_per_K": {"900 K": -520}, "undoped_seebeck_coefficient_with_scattering_by_density_of_states_microvolt_per_K": {"900 K": -818}, "undoped_seebeck_coefficient_by_axis_microvolt_per_K": {"best conducting": {"900 K": -522}, "second": {"900 K": -520}, "third": {"900 K": -518}}, "undoped_conductivity_over_relaxation_time_1e18_per_ohm_m_s": {"900 K": 0.00044}, "undoped_conductivity_over_relaxation_time_by_axis_1e18_per_ohm_m_s": {"best conducting": {"900 K": 0.00044}, "second": {"900 K": 0.00044}, "third": {"900 K": 0.00044}}, "undoped_carriers_of_each_sign_per_cm3": {"900 K": 1700000000000000.0}, "fermi_level_below_the_valence_band_top_eV": {"300 K": [-0.07, 0.0, 0.1, 0.39], "600 K": [-0.2, -0.08, 0.07, 0.38], "900 K": [-0.35, -0.17, 0.03, 0.36]}, "conductivity_mass_in_electron_masses": {"300 K": [0.51, 0.52, 0.54, 0.67], "600 K": [0.54, 0.55, 0.56, 0.69], "900 K": [0.58, 0.58, 0.59, 0.72]}, "seebeck_mass_in_electron_masses": {"300 K": [0.77, 0.78, 0.81, 0.96], "600 K": [0.81, 0.82, 0.84, 0.94], "900 K": [0.85, 0.85, 0.87, 0.93]}, "highest_power_factor_over_relaxation_time_1e10_W_per_m_K2_s": {"300 K": 5.7, "600 K": 17, "900 K": 30}, "doping_at_that_power_factor_per_cm3": {"300 K": 6e+19, "600 K": 2e+20, "900 K": 4e+20}, "seebeck_coefficient_at_that_power_factor_microvolt_per_K": {"300 K": 133, "600 K": 124, "900 K": 135}, "gap_of_these_bands_eV": 1.47}, "ground_state": {"method": "r²SCAN+rVV10", "program": "dft", "energy_above_hull_meV_per_atom": 4, "magnetic_order": "none"}, "notes_on_the_results": {"notes": ["The bands are r²SCAN's, corrected by a fit to HSE06's own levels at 36 k-points. Near the edges the fit misses a point that is left out of it by about 2 meV, on average.", "The bands have a gap of 1.47 eV, against a gap of 1.12 eV in r²SCAN with spin–orbit coupling.", "Within 0.3 eV of their top, the valence bands have maxima at Γ (one valley, shared by 2 bands).", "The undoped values hang on the gap, and the coefficient above all on the assumption that electrons and holes have the same relaxation time. At 900 K they hold only for a perfect crystal, since a real one's defects can outnumber so few carriers. At 900 K the coefficient can be tens of μV/K off, since the sums count no state over 18 kT from the Fermi level. At 300 and 600 K the gap is too wide for the sums to give them."]}, "run_times": {"this_property": ["r²SCAN single point, 2 runs (12 atoms): 16 s (3×3×3 k-mesh) and 49 s (108 k-points) on 4 vCPUs (AMD EPYC).", "r²SCAN single point with band energies (12 atoms, 3×3×3 k-mesh, bands at 80 k-points): 20 s on 16 vCPUs (AMD EPYC).", "r²SCAN single point with band energies (12 atoms, 3×3×3 k-mesh, bands at 5 k-points): 19 s on 4 vCPUs (AMD EPYC).", "r²SCAN+SOC single point with band energies, 8 runs (12 atoms, 3×3×3 k-mesh): from 19 s (bands at 6 k-points) to 67 s (bands at 53 k-points) on 16 vCPUs (AMD EPYC), summing to 6.4 min.", "Gaussian-process model of a hybrid's correction to the bands, 3 runs: 1 s each on 4 vCPUs (Intel Xeon), summing to 3 s.", "HSE06+SOC single point with band energies, 4 runs (12 atoms, 12 k-points, light settings): from 93 s (bands at 6 k-points) to 3.1 min (bands at 9 k-points) on 32 vCPUs (AMD EPYC), summing to 8.9 min.", "BoltzTraP2, band interpolation and Boltzmann transport (12 atoms, 12 bands, 252 irreducible k-points): 10 s on 4 vCPUs (Intel Xeon).", "BoltzTraP2, band interpolation and search for valleys (12 atoms, 12 bands, 252 irreducible k-points): 7 s on 4 vCPUs (Intel Xeon).", "Together these used 6.7 vCPU-hours."]}}